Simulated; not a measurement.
{"formula": "Rb2KGa3F12", "space_group": "R-3m", "property": "electric field gradients and quadrupole couplings", "method": {"name": "r²SCAN", "program": "dft", "known_error": "In our tests on 74 crystals, 83 quadrupole couplings of various elements lay typically 10% from the measured ones, and within 25% four times in five, though small ones can be far off."}, "notes": ["The gradients are for atoms at rest. Vzz is the tensor's principal value of largest size. A coupling is the size of eQVzz/h, for the isotope's tabulated quadrupole moment Q (Stone, IAEA, INDC(NDS)-0833, 2021). A site's number counts its element's sites in the structure's order.", "The remaining notes are on the crystal's structure and ground state.", "The gap of a halide in r²SCAN is typically 25 to 35% too narrow, by our tests."], "values": {"sites": {"Rb": {"Vzz_1e21_V_per_m2": -2.55, "asymmetry": 0.0, "isotope": "87Rb", "quadrupole_coupling_size_MHz": 8.24, "highest_NQR_line_MHz": 4.12}, "K": {"Vzz_1e21_V_per_m2": 2.34, "asymmetry": 0.0, "isotope": "39K", "quadrupole_coupling_size_MHz": 3.41, "highest_NQR_line_MHz": 1.7}, "Ga": {"Vzz_1e21_V_per_m2": -9.98, "asymmetry": 0.04, "Vzz_axis": "towards a neighbouring F", "isotope": "69Ga", "quadrupole_coupling_size_MHz": 41.3, "highest_NQR_line_MHz": 20.6}, "F1": {"Vzz_1e21_V_per_m2": 11.3, "asymmetry": 0.36}, "F2": {"Vzz_1e21_V_per_m2": 11.0, "asymmetry": 0.02}}}, "structure": {"cell": {"a": 7.342, "c": 17.722}, "sites": [["Rb", "6c", 0, 0, 0.3836], ["K", "3a", 0, 0, 0], ["Ga", "9d", 0.5, 0, 0.5], ["F", "18h", 0.1275, 0.8725, 0.1518], ["F", "18h", 0.1449, 0.8551, 0.7319]], "relaxed_in": "r²SCAN", "starting_structure": "a calculated one from the Alexandria database"}, "ground_state": {"method": "r²SCAN", "program": "dft", "energy_above_hull_meV_per_atom": 5, "magnetic_order": "none"}, "notes_on_the_results": {"notes": ["Among the atoms of Ga, Vzz lies along 3 different directions.", "By Löwdin's projections, Ga's p orbital along the axis of Vzz holds 0.38 electrons, and the two across it 0.37 each on average. These counts move charge from anions to cations, so they compare only between sites with like neighbours, and to about 0.03 electron. In our tests an imbalance of under 0.2 electron followed the gradient poorly."]}, "run_times": {"this_property": ["r²SCAN single point with electric field gradients (18 atoms, 5×5×5 k-mesh): 17 s on 4 vCPUs (Intel Xeon).", "r²SCAN single point (18 atoms, 5×5×5 k-mesh): 23 s on 4 vCPUs (Intel Xeon).", "Together these used 2.7 vCPU-minutes."]}}